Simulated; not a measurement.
{"formula": "RbK2Au3As2", "space_group": "R-3m", "property": "Bader charges", "method": {"name": "r²SCAN+rVV10, with Bader's analysis of the density", "program": "our DFT code", "known_error": "In our tests on over 100 crystals, our DFT code's and VASP's mean charges of an element differed by 0.01 e in the median, and by about 0.3 e at most, in perchlorates, where our DFT code's match a calculation with all the electrons."}, "notes": ["A Bader charge is not an oxidation state: in a salt it's usually smaller, and in an alloy it also counts how the atoms share the space.", "Our own script averages the atoms' charges, and gives any maximum of the density on a bond between two like atoms of a non-metal or metalloid to those atoms.", "The values leave out spin–orbit coupling.", "The remaining notes are on the crystal's structure and ground state.", "The gap in r²SCAN+rVV10 is typically 20 to 30% too narrow, by our tests.", "With spin–orbit coupling a gap in r²SCAN+rVV10 is usually too narrow, so it needn't be nearer the real one than the gap without."], "values": {"mean_charges_e": {"Rb": 0.78, "K": 0.78, "Au": -0.39, "As": -0.58}, "mean_basin_volumes_Å3": {"Rb": 29.3, "K": 20.8, "Au": 27.1, "As": 33.0}}, "structure": {"cell": {"a": 6.089, "c": 20.375}, "sites": [["Rb", "3a", 0, 0, 0], ["K", "6c", 0, 0, 0.4154], ["Au", "9d", 0.5, 0, 0.5], ["As", "6c", 0, 0, 0.2547]], "relaxed_in": "r²SCAN+rVV10", "starting_structure": "a calculated one, made by putting other elements into a structure from the Materials Project or the Crystallography Open Database and relaxing it with the learned potential PET-OMat"}, "ground_state": {"method": "r²SCAN+rVV10", "program": "our DFT code", "energy_above_hull_meV_per_atom": 0, "magnetic_order": "none"}, "run_times": {"this_property": ["Our DFT code, r²SCAN+rVV10 single point with Bader charges (8 atoms, 196 k-points): 38 s on 4 vCPUs (Intel Xeon)."]}}